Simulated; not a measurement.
{"formula": "LuN", "space_group": "Fm-3m", "property": "Bader charges", "method": {"name": "r²SCAN, with Bader's analysis of the density", "program": "our DFT code", "known_error": "In our tests on over 100 crystals, our DFT code's and VASP's mean charges of an element differed by 0.01 e in the median, and by about 0.3 e at most, in perchlorates, where our DFT code's match a calculation with all the electrons."}, "notes": ["A Bader charge is not an oxidation state: in a salt it's usually smaller, and in an alloy it also counts how the atoms share the space.", "Our own script averages the atoms' charges, and gives any maximum of the density on a bond between two like atoms of a non-metal or metalloid to those atoms."], "caution": "The crystal's structure or ground state is in some doubt; see the notes after the results.", "values": {"mean_charges_e": {"Lu": 1.94, "N": -1.94}, "mean_basin_volumes_Å3": {"Lu": 12.1, "N": 14.5}}, "structure": {"cell": {"a": 4.737}, "sites": [["Lu", "4a", 0, 0, 0], ["N", "4b", 0.5, 0.5, 0.5]], "relaxed_in": "r²SCAN", "starting_structure": "a measured one from the Crystallography Open Database"}, "ground_state": {"method": "r²SCAN", "program": "our DFT code", "energy_above_hull_meV_per_atom": 0, "magnetic_order": "none"}, "notes_on_the_results": {"notes": ["The remaining notes are on the crystal's structure and ground state.", "In r²SCAN, a gap as narrow as this crystal's is often half the real one, or less."]}, "run_times": {"this_property": ["Our DFT code, r²SCAN single point with Bader charges (2 atoms, 11×11×11 k-mesh): 2 s on 4 vCPUs (AMD EPYC)."]}}